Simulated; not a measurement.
{"formula": "Cu6NbVSe8", "space_group": "P-42m", "property": "spin–orbit splittings at the band edges", "method": {"name": "r²SCAN with spin–orbit coupling", "program": "dft", "known_error": "In our tests on 11 semiconductors with no atom heavier than tellurium, r²SCAN's split-off energies were typically 5% under the measured ones (in Carrier and Wei, arXiv:cond-mat/0403409), while its gaps are usually too narrow, and its spin splittings have had only one test against measurement (Sakano et al., arXiv:1205.3005)."}, "notes": ["The bands, and so the gap, were made self-consistent with spin–orbit coupling, with no atom moved.", "The remaining notes are on the crystal's structure and ground state.", "r²SCAN puts Cu's and Ag's filled d levels too high, so such a compound's gap is typically 0.6 to 1.1 eV too narrow, and can close."], "structure": {"cell": {"a": 5.624, "c": 11.238}, "sites": [["Cu", "2e", 0.5, 0, 0], ["Cu", "2f", 0.5, 0, 0.5], ["Cu", "2g", 0, 0, 0.2523], ["Nb", "1a", 0, 0, 0], ["V", "1c", 0, 0, 0.5], ["Se", "4n", 0.2414, 0.2414, 0.38], ["Se", "4n", 0.2509, 0.2509, 0.8738]], "relaxed_in": "r²SCAN", "starting_structure": "a calculated one from the Materials Project"}, "values": {"r²SCAN_gap_without_the_coupling_eV": 1.06, "r²SCAN_gap_with_the_coupling_eV": 1.05, "valence_top_at": "M", "conduction_bottom_at": "Γ", "valence_spin_splitting_meV": 0, "valence_spin_splitting_coefficient_α_eV_Å": "under 0.05", "conduction_spin_splitting_meV": 0, "conduction_spin_splitting_coefficient_α_eV_Å": "under 0.05"}, "ground_state": {"method": "r²SCAN", "program": "dft", "energy_above_hull_meV_per_atom": 0, "magnetic_order": "none"}, "notes_on_the_results": {"notes": ["Without the coupling, the valence edge at M has three levels within 34 meV. With it, the second pair of levels there lies 25 meV lower than the first, and the third 72 meV lower. The closest fit to one threefold level has a split-off energy of 53 meV. That doesn't count as a value, since without the coupling another level lies only 239 meV beyond them, and may be among those pairs.", "Without the coupling, the conduction edge isn't a threefold level that lies clear of the other bands, so it gets no split-off energy.", "Spins at the valence edge: the band's two branches lie within 1 meV of each other. Near M they have no splitting that is linear in k, or one with a coefficient under 0.05 eV Å. The fit gives about 0.045, which is too small to be resolved here.", "Spins at the conduction edge: the band's two branches lie within 1 meV of each other. Near Γ they have no splitting that is linear in k, or one with a coefficient under 0.05 eV Å. The fit gives about 0.016, which is too small to be resolved here."]}, "run_times": {"this_property": ["r²SCAN+SOC single point with band energies (16 atoms, 32 k-points, with a search for the band edges over many further k-points): 94 s on 16 vCPUs (AMD EPYC)."]}}